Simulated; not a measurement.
{"formula": "TaNiPtCu", "space_group": "I-4m2", "property": "Bader charges", "method": {"name": "r²SCAN, with Bader's analysis of the density", "program": "our DFT code", "known_error": "In our tests on over 100 crystals, our DFT code's and VASP's mean charges of an element differed by 0.01 e in the median, and by about 0.3 e at most, in perchlorates, where our DFT code's match a calculation with all the electrons."}, "notes": ["A Bader charge is not an oxidation state: in a salt it's usually smaller, and in an alloy it also counts how the atoms share the space.", "Our own script averages the atoms' charges, and gives any maximum of the density on a bond between two like atoms of a non-metal or metalloid to those atoms.", "Electrons between the atoms, as in an electride, count as an atom's unless the density has a maximum there.", "The values leave out spin–orbit coupling."], "structure": {"cell": {"a": 3.791, "c": 7.579}, "sites": [["Ta", "2a", 0, 0, 0], ["Ni", "2c", 0, 0.5, 0.25], ["Pt", "2d", 0, 0.5, 0.75], ["Cu", "2b", 0, 0, 0.5]], "relaxed_in": "r²SCAN", "starting_structure": "a calculated one from the Alexandria database"}, "values": {"mean_charges_e": {"Ta": 1.52, "Ni": -0.21, "Pt": -1.21, "Cu": -0.1}, "mean_basin_volumes_Å3": {"Ta": 12.6, "Ni": 11.8, "Pt": 18.7, "Cu": 11.4}}, "ground_state": {"method": "r²SCAN", "program": "our DFT code", "energy_above_hull_meV_per_atom": 22, "magnetic_order": "none"}, "run_times": {"this_property": ["Our DFT code, r²SCAN single point with Bader charges (4 atoms, 3,888 k-points): 39 s on 4 vCPUs (AMD EPYC)."]}}